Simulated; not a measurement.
{"formula": "AgAsO3", "space_group": "R-3", "property": "electronic permittivity and Born charges", "method": {"name": "HSE06 perturbation theory, with the ions held, on the structure from r²SCAN", "program": "dft", "known_error": "In our tests of HSE06 on 19 crystals without moments, the electronic permittivity was typically 2% from the measured one, and at worst 35% too low."}, "notes": ["The indices and the reflectance, at normal incidence, hold well below the gap and above the vibrations, and the polarisability is by Clausius and Mossotti's relation. A single permittivity is a mean over directions, and the single index and the reflectance follow from the mean electronic permittivity. The principal indices are listed lowest first, and the birefringence is their spread.", "Tensors have x along a and y in the plane of a and b, and a Born tensor is that of the atom at its site's listed position, with a row for each direction of the field.", "The structure's stability wasn't tested in HSE06.", "The remaining notes are on the crystal's structure and ground state.", "r²SCAN puts Cu's and Ag's filled d levels too high, so such a compound's gap is typically 0.8 to 1.5 eV too narrow, and can close."], "caution": "Some of these results are doubtful; see the notes after them.", "values": {"electronic_permittivity": 4.01, "refractive_index": 2.0, "principal_refractive_indices": [1.997, 2.004, 2.004], "birefringence": 0.007, "reflectance_below_the_gap": 0.111, "electronic_polarisability_Å3_per_formula_unit": 7.12, "electronic_permittivity_tensor": [[4.02, 0, 0], [0, 4.02, 0], [0, 0, 3.99]], "born_charges_e": [{"site": "Ag", "mean": 1.46, "tensor": [[1.23, 0.02, 0], [-0.02, 1.23, 0], [0, 0, 1.91]]}, {"site": "As", "mean": 4.44, "tensor": [[4.97, -0.08, 0], [0.08, 4.97, 0], [0, 0, 3.39]]}, {"site": "O", "mean": -1.97, "tensor": [[-2.32, -0.41, 0.29], [-0.45, -1.81, -0.22], [0.3, -0.27, -1.77]]}]}, "structure": {"cell": {"a": 4.899, "c": 17.199}, "sites": [["Ag", "6c", 0, 0, 0.1451], ["As", "6c", 0, 0, 0.3355], ["O", "18f", 0.0034, 0.3855, 0.9397]], "relaxed_in": "r²SCAN", "starting_structure": "a calculated one from the Materials Project"}, "ground_state": {"method": "r²SCAN", "program": "dft", "energy_above_hull_meV_per_atom": 0, "magnetic_order": "none"}, "notes_on_the_results": {"notes": ["Where the gap without exact exchange is narrow or closed, as it is here, HSE06's electronic permittivity can be far off.", "The remaining notes are on the crystal's structure and ground state.", "Learned potentials relaxed some other structures of this formula and put them higher, and DFT didn't calculate them, so one may still be lower."]}, "run_times": {"this_property": ["HSE06 single point (10 atoms, 81 k-points): 9 s on 16 vCPUs (AMD EPYC).", "HSE06 DFPT permittivity and Born charges with their ground state (10 atoms, 81 k-points, further k-points of its own for the field's response): 54 s on 16 vCPUs (AMD EPYC).", "Together these used 17 vCPU-minutes."]}}